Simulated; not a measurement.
{"property": "core-level binding energies and their shifts (XPS)", "surface": "hydroxylated monoclinic HfO₂(-111), with 2.3 terminal OH and 2.3 bridging OH per nm²", "species": "What this step leaves on the surface.", "step": "Condensation, on hydroxylated monoclinic HfO₂(-111), with 2.3 terminal OH and 2.3 bridging OH per nm²: first ZrCl₄ binds at O–H and loses Cl as HCl; then H₂O replaces the grafted group's Cl with OH, releasing HCl (three times); and in this step the grafted group loses OH as H₂O to another O–H", "equation": "O–H* + O–Zr(OH)₃* → (O)₂Zr(OH)₂* + H₂O", "notation": "A star marks what is bound to the surface. The atoms before a grafted atom count the surface's hydrogens that its ligands have taken, and it may be bonded to more.", "molecules": ["ZrCl₄, zirconium tetrachloride", "H₂O, water"], "structure_from": "r²SCAN+rVV10 in our DFT code relaxed it, after a search with a learned potential. In that functional the step's energy is +1.97 eV, where a negative one is downhill. That doesn't show that the step occurs, and the product may have lower forms.", "series": ["Core levels after a step on several surfaces: first ZrCl₄ binds at X–H and loses Cl as HCl; then H₂O replaces the grafted group's Cl with OH, releasing HCl (three times); and in this step the grafted group loses OH as H₂O to another X–H, changing the surface", "Core levels after a step on hydroxylated monoclinic HfO₂(-111), with 2.3 terminal OH and 2.3 bridging OH per nm²: first MCl₄ binds at O–H and loses Cl as HCl; then H₂O replaces the grafted group's Cl with OH, releasing HCl (three times); and in this step the grafted group loses OH as H₂O to another O–H, changing the central atom M"], "slab": "The slab was cut from the bulk crystal, with 3 trilayers, of which the lowest is held. Water was split on it, at places that were sought with the learned potential PET-MAD and ranked in r²SCAN+rVV10. Its back has the same ending, which is held too. Here its cell has 80 O, 36 Hf, 12 H and Zr in all, on 1.31 nm², which makes 0.76 of the added species per nm². A terminal OH can lean over to bridge two Hf at almost no change of energy, so an adsorbate can move it. On the like face of ZrO₂ every OH is bridging.", "definition": "A binding energy is the energy that takes one electron out of that atom's core shell, with the other electrons relaxed and the nuclei held, as in the main line of an X-ray photoelectron spectrum (XPS). It counts from the clean face's vacuum level, with the substrate's own lines held where they are on the clean face, as spectra are aligned in practice. A measured spectrum counts from the sample's Fermi level, and so lies several eV lower, so it's the distances between the lines here, the substrate's included, that compare with one. A shift is this line less the other, so that a positive one is a higher binding energy. Its initial-state part is the change in the depth of the shell's Kohn–Sham level without a hole, and its final-state part is the rest, which is negative where the hole is better screened. Satellites, multiplets and vibrations are left out.", "method": "Plane-wave PAW DFT in VASP 6.6.1, in r²SCAN, HSE06 and PBEsol, all on that one structure, with a cutoff of 450 eV, real-space projectors, Gaussian smearing of 0.05 eV, the Γ point, and the Coulomb kernel cut off across the vacuum. The PAW files are O, Hf_sv_GW, H and Zr_sv. Each energy is the difference of two self-consistent total energies, with and without the hole (ΔSCF). The hole is spherical and has no spin, and the rest of the core is frozen. The runs have no spin. The electron leaves the slab. Our own classical correction turns the thin slab, with a hole in every cell, into a thick solid with one hole. It treats the hole as a charge in a layered dielectric (after Komsa and Pasquarello, Phys. Rev. Lett. 110, 095505, 2013), whose permittivity is the slab's own answer to a field in r²SCAN. With a hole the bands' fillings are held, with few or no empty bands, so VASP's warnings of too few bands and of their order are expected. The energy is minimised until a step gains under 3 meV, or for at most 16 steps (twice, if those still gain over 30), in PBEsol from the ground state's orbitals, and then in each other functional from the last one's. That aims at the state which grows out of the ground state, though where the hole pulls an empty level down, electrons can drift into it. Charges are Bader's, from critic2, and count the hole's own. They're only a rough guide to a shift, since a hole makes its atom's basin swell, and the border between two atoms of one element moves easily. So a species' gain of Bader electrons overstates what the hole draws from the slab, most of all where its atom is bonded to the surface. A bond here is a distance within about 0.4 Å of the sum of two covalent radii.", "scale": "The calculation gives only differences, so each functional is made to match one measured line of each element, which no shift depends on: Zr 3d5/2 at 178.8 eV from the Fermi level in zirconium (as given by the X-Ray Data Booklet), with HSE06 made to match r²SCAN on ZrCl4 gas instead; O 1s at 539.9 eV in H2O gas (as given by Ozaki et al., 2016); Hf 4f7/2 at 14.2 eV from the Fermi level in hafnium (as given by the X-Ray Data Booklet), with HSE06 made to match r²SCAN on HfCl4 gas instead. ", "known_errors": "Our lab check was on OH, water and small molecules on oxides, half of them on TiO₂. r²SCAN missed 14 measured shifts between two lines of one element in one sample by 0.30 eV on average, or 11% of their mean size (HSE06 by 0.31 eV and PBEsol by 0.29 eV), and by 1.1 at most, and had the right sign in 14 of the 14 of 0.2 eV or more. It missed 4 distances between lines of unlike elements by 0.34 eV on average, or 0.16% (HSE06 by 0.26 eV and PBEsol by 0.53 eV), and by 0.5 at most. That met our own marks. It had no case like this one, with such a species on this sort of substrate, so these values' errors may be larger. A transition metal's own line in a compound is less sure: r²SCAN missed 6 measured shifts of Ti, Cr, Fe and Co between gases by 0.45 eV on average, or 18% (HSE06 by 0.30 eV). The scale of Zr and Hf is set in a metallic crystal, and carries over to other materials less well. On such scales r²SCAN's binding energies of gases were off from measurements by -0.1 to +0.1 eV for Sn, -1.2 to -0.3 eV for Ti, -1.1 to -0.3 eV for Cr, +0.3 to +0.4 eV for Fe and +0.2 to +0.9 eV for Co (at most 0.3%), and no other element was tested. A distance between such a line and another element's has that error too, and shifts between like compounds should be surer. On the molecules by which we chose the PAW files, r²SCAN's shifts differed on average from those of all-electron PySCF, whose whole core relaxes, by 0.05 eV for Zr (2%; 4 molecules; 0.05 eV in the final-state part alone), 0.03 eV for O (2%; 8 molecules; 0.05 eV in the final-state part alone) and 0.04 eV for Hf (2%; 3 molecules; 0.25 eV in the final-state part alone). In tests on a few insulators and semiconductors, a line moved by 0.03 eV on average and 0.16 at most with the holes twice as far apart, at the same coverage (21 holes, in PBEsol); by 0.03 eV on average and 0.10 at most with a thicker slab (9 holes, in PBEsol); by 0.01 eV on average and 0.08 at most with a finer k-mesh (15 holes, in PBEsol); by 0.03 eV on average and 0.13 at most with a cutoff of 600 eV and exact projectors (9 holes, in r²SCAN). Between our thin slabs of one compound, the distance of the substrate's own lines from each other varies by up to about 0.4 eV (0.7 in SrTiO₃). No shift of a surface species from a free molecule was checked against measurements, and such a one also has the error of the face's vacuum level. The lines are for this coverage, and include the field of the species in the other cells. In three PBEsol tests outside metals, a quarter of the coverage moved a line by 0.14 to 0.37 eV, or 14 to 27% of the species' change to the vacuum level. A line also depends on its structure: bonds 0.02 Å shorter moved one molecule's Hf 4f by 0.22 eV.", "substrate": {"about": "Its own lines are of a hole on one atom near the clean slab's middle, which is only 5 Å under its outermost atoms, moved by their initial-state shifts to the mean of that element's atoms there.", "binding_energy_eV": {"Hf 4f7/2": {"r²SCAN": 21.33, "HSE06": 21.31, "PBEsol": 20.97}, "O 1s": {"r²SCAN": 535.2, "HSE06": 535.2, "PBEsol": 535.35}}, "standard_deviation_of_those_atoms'_levels_in_r²SCAN_eV": {"Hf": 0.05, "O": 0.21}, "electronic_permittivity_in_the_slab's_middle_in_r²SCAN": 4.5, "change_of_the_vacuum_level_from_the_clean_face's_in_r²SCAN_eV": -0.39}, "lines": [{"line": "Zr 3d5/2", "atom": "Zr1", "which_is": "Zr in H2O2Zr, bonded to 2 O, and to 2 O of the surface", "atoms_like_it_with_itself": 1, "bond_lengths_ang": {"O": [1.95, 2.08], "surface O": [1.89, 1.95]}, "height_over_the_clean_face's_outermost_heavy_atom_ang": 0.8, "binding_energy_eV": {"r²SCAN": 186.94, "HSE06": 187.0, "PBEsol": 186.61}, "shifts": [{"from": "free ZrCl4's Zr bonded to 4 Cl", "eV": {"r²SCAN": -2.41, "HSE06": -2.35, "PBEsol": -2.34}, "initial-state_part_in_r²SCAN_eV": -1.72, "final-state_part_in_r²SCAN_eV": -0.69}], "in_r²SCAN": {"bader_charge_without_and_with_the_hole_e": [2.57, 2.64], "species'_gain_of_bader_electrons_with_the_hole": 0.62, "correction_for_the_hole's_images_already_included_eV": 2.56}}, {"line": "O 1s", "atom": "O2", "which_is": "O in H2O2Zr, bonded to H and Zr, and to Hf of the surface", "atoms_like_it_with_itself": 1, "bond_lengths_ang": {"H": [0.97], "Zr": [2.08], "surface Hf": [2.27]}, "height_over_the_clean_face's_outermost_heavy_atom_ang": 0.6, "binding_energy_eV": {"r²SCAN": 537.19, "HSE06": 537.23, "PBEsol": 537.18}, "shifts": [{"from": "the substrate's own line", "eV": {"r²SCAN": 1.99, "HSE06": 2.04, "PBEsol": 1.83}, "initial-state_part_in_r²SCAN_eV": 0.95, "final-state_part_in_r²SCAN_eV": 1.04}, {"from": "free H2O's O bonded to 2 H", "eV": {"r²SCAN": -2.71, "HSE06": -2.67, "PBEsol": -2.72}, "initial-state_part_in_r²SCAN_eV": 0.59, "final-state_part_in_r²SCAN_eV": -3.3}], "in_r²SCAN": {"bader_charge_without_and_with_the_hole_e": [-1.34, -0.85], "species'_gain_of_bader_electrons_with_the_hole": 0.28, "correction_for_the_hole's_images_already_included_eV": 2.56}}, {"line": "O 1s", "atom": "O3", "which_is": "O in H2O2Zr, bonded to H and Zr", "atoms_like_it_with_itself": 1, "bond_lengths_ang": {"H": [0.95], "Zr": [1.95]}, "height_over_the_clean_face's_outermost_heavy_atom_ang": 2.5, "binding_energy_eV": {"r²SCAN": 537.01, "HSE06": 537.04, "PBEsol": 537.0}, "shifts": [{"from": "the substrate's own line", "eV": {"r²SCAN": 1.8, "HSE06": 1.85, "PBEsol": 1.65}, "initial-state_part_in_r²SCAN_eV": 0.35, "final-state_part_in_r²SCAN_eV": 1.45}, {"from": "free H2O's O bonded to 2 H", "eV": {"r²SCAN": -2.89, "HSE06": -2.86, "PBEsol": -2.9}, "initial-state_part_in_r²SCAN_eV": -0.02, "final-state_part_in_r²SCAN_eV": -2.87}], "in_r²SCAN": {"bader_charge_without_and_with_the_hole_e": [-1.29, -0.8], "species'_gain_of_bader_electrons_with_the_hole": 0.27, "correction_for_the_hole's_images_already_included_eV": 2.89}}, {"line": "Hf 4f7/2", "atom": "Hf4", "which_is": "surface Hf bonded to 6 O, and to O of the species", "atoms_like_it_with_itself": 1, "bond_lengths_ang": {"O": [2.05, 2.07, 2.11, 2.14, 2.25, 2.31], "species O": [2.27]}, "height_over_the_clean_face's_outermost_heavy_atom_ang": -1.6, "binding_energy_eV": {"r²SCAN": 21.6, "HSE06": 21.61, "PBEsol": 21.22}, "shifts": [{"from": "the substrate's own line", "eV": {"r²SCAN": 0.27, "HSE06": 0.3, "PBEsol": 0.25}, "initial-state_part_in_r²SCAN_eV": 0.19, "final-state_part_in_r²SCAN_eV": 0.08}], "in_r²SCAN": {"bader_charge_without_and_with_the_hole_e": [2.65, 2.79], "correction_for_the_hole's_images_already_included_eV": 2.32}}, {"line": "O 1s", "atom": "O5", "which_is": "surface O bonded to 2 Hf, and to Zr of the species", "atoms_like_it_with_itself": 1, "bond_lengths_ang": {"Hf": [2.07, 2.25], "species Zr": [1.95]}, "height_over_the_clean_face's_outermost_heavy_atom_ang": -0.6, "binding_energy_eV": {"r²SCAN": 535.47, "HSE06": 535.48, "PBEsol": 535.6}, "shifts": [{"from": "the substrate's own line", "eV": {"r²SCAN": 0.27, "HSE06": 0.29, "PBEsol": 0.25}, "initial-state_part_in_r²SCAN_eV": 0.06, "final-state_part_in_r²SCAN_eV": 0.21}], "in_r²SCAN": {"bader_charge_without_and_with_the_hole_e": [-1.28, -0.78], "correction_for_the_hole's_images_already_included_eV": 2.44}}, {"line": "O 1s", "atom": "O6", "which_is": "surface O bonded to Hf, and to Zr of the species", "atoms_like_it_with_itself": 1, "bond_lengths_ang": {"Hf": [2.05], "species Zr": [1.89]}, "height_over_the_clean_face's_outermost_heavy_atom_ang": 0.1, "binding_energy_eV": {"r²SCAN": 535.04, "HSE06": 535.03, "PBEsol": 535.16}, "shifts": [{"from": "the substrate's own line", "eV": {"r²SCAN": -0.17, "HSE06": -0.17, "PBEsol": -0.19}, "initial-state_part_in_r²SCAN_eV": -0.32, "final-state_part_in_r²SCAN_eV": 0.15}], "in_r²SCAN": {"bader_charge_without_and_with_the_hole_e": [-1.24, -0.74], "correction_for_the_hole's_images_already_included_eV": 2.51}}], "agreement_of_the_functionals": {"shifts_whose_sign_they_agree_on": 8, "shifts_whose_sign_they_disagree_on": 0, "their_mean_span": "0.08 eV, or 5% of the shifts' mean size"}, "clean_face's_top_atoms'_binding_energies_in_r²SCAN_eV": ["O bonded to H and Hf, 0.0 Å deep: 535.96", "Hf bonded to 7 O, 1.9 Å deep: 21.28", "Hf bonded to 7 O, 2.2 Å deep: 21.59", "O bonded to H and 2 Hf, 0.6 Å deep: 536.22", "O bonded to 3 Hf, 1.3 Å deep: 534.75", "O bonded to 3 Hf, 1.2 Å deep: 535.15", "Hf bonded to 6 O, 1.9 Å deep: 21.52", "O bonded to 4 Hf, 2.8 Å deep: 535.51", "O bonded to 3 Hf, 2.0 Å deep: 534.75", "O bonded to 3 Hf, 1.7 Å deep: 535.11", "O bonded to 3 Hf, 3.2 Å deep: 535.19"], "structure": {"about": "In Å, with z along the outward normal. The atoms with lines are numbered, and the rest of the species and the slab's nearest atoms follow.", "cell_ang": [[11.87, 0.0, 0.0], [-4.945, 11.033, 0.0], [0.0, 0.0, 24.0]], "atoms": ["Zr1 0.00 0.00 0.00", "O2 -2.06 0.13 -0.22", "O3 0.67 -0.73 1.68", "Hf4 -2.09 -0.39 -2.43", "O5 -0.24 -1.25 -1.48", "O6 1.00 1.44 -0.72", "H -2.65 0.89 -0.23", "H 1.36 -0.82 2.33", "O -3.19 1.60 -2.00", "O -1.06 -1.29 -3.95", "Hf 1.20 1.78 -2.74", "Hf 0.68 -2.17 -3.08", "O -0.81 1.22 -2.72", "O -3.84 -0.30 -3.61", "O -3.00 -2.30 -2.16", "O 3.27 1.40 -2.20", "O -0.55 -3.76 -2.60", "O 1.63 -0.17 -3.47", "O 2.49 -2.18 -1.99", "O 0.10 3.62 -2.58", "Hf -5.08 -1.91 -2.76", "Hf -1.91 3.07 -2.77", "Hf -4.95 1.54 -3.07", "O -2.18 0.26 -5.95"]}, "run_times": ["the ground state of a slab in VASP, in PBEsol and then r²SCAN and then HSE06, with its answer to a field (129 atoms): 3,012 s on 16 vCPUs (AMD EPYC).", "a core hole of a slab in VASP, in PBEsol and then r²SCAN and then HSE06, 6 runs (129 atoms): 1,762 to 3,455 s each on 16 vCPUs (AMD EPYC)."]}